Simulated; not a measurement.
{"formula": "HfZrGe2", "space_group": "Pmc2_1", "property": "Bader charges", "method": {"name": "r²SCAN, with Bader's analysis of the density", "program": "our DFT code", "known_error": "In our tests on over 100 crystals, our DFT code's and VASP's mean charges of an element differed by 0.01 e in the median, and by about 0.3 e at most, in perchlorates, where our DFT code's match a calculation with all the electrons."}, "notes": ["A Bader charge is not an oxidation state: in a salt it's usually smaller, and in an alloy it also counts how the atoms share the space.", "Our own script averages the atoms' charges, and gives any maximum of the density on a bond between two like atoms of a non-metal or metalloid to those atoms.", "Electrons between the atoms, as in an electride, count as an atom's unless the density has a maximum there.", "The values leave out spin–orbit coupling."], "values": {"mean_charges_e": {"Hf": 1.38, "Zr": 1.37, "Ge": -1.38}, "mean_basin_volumes_Å3": {"Hf": 15.5, "Zr": 15.2, "Ge": 21.6}}, "structure": {"cell": {"a": 3.912, "b": 5.371, "c": 7.033}, "sites": [["Hf", "2a", 0, 0.1166, 0], ["Zr", "2b", 0.5, 0.3822, 0.3543], ["Ge", "2a", 0, 0.4049, 0.6289], ["Ge", "2b", 0.5, 0.0956, 0.7254]], "relaxed_in": "r²SCAN", "starting_structure": "a calculated one from the Alexandria database"}, "ground_state": {"method": "r²SCAN", "program": "our DFT code", "energy_above_hull_meV_per_atom": 15, "magnetic_order": "none"}, "run_times": {"this_property": ["Our DFT code, r²SCAN single point with Bader charges (8 atoms, 630 k-points): 56 s on 4 vCPUs (AMD EPYC)."]}}